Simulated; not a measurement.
{"formula": "AuSn3", "space_group": "I4/mmm", "property": "plasma frequency and Fermi velocity", "method": {"name": "r²SCAN", "program": "The DFT code and BoltzTraP2 26.3.1", "known_error": "In our tests on 28 metals, its plasma frequencies missed the measured ones by 13% in the median and were mostly too high, most of all in the magnets Fe and FeSn, at 1.7 and 2.6 times the measured."}, "notes": ["BoltzTraP2 interpolated the bands from 187 irreducible k-points. The sums over the Fermi surface are at 300 K, without spin–orbit coupling. The plasma frequency is Drude's, unscreened. All electrons are taken to have one mean free path λ, which isn't calculated. Correlations that make electrons heavier are left out.", "The remaining notes are on the crystal's structure and ground state.", "r²SCAN puts grey tin, the reference for Sn, about 0.1 eV per atom too far below white tin, the metal (against the real difference in Mehl et al., arXiv:2010.07168). So a metal's formation energy can be about 0.1 eV too high for each Sn atom, as our fit to measured intermetallics also finds, with a wide scatter. That changes its energy above the hull only where elemental Sn is a competing phase."], "values": {"plasma_frequency_eV": 7.67, "rms_fermi_velocity_1e5_m_per_s": 13.0, "resistivity_times_mean_free_path_1e-16_ohm_m2": 11.5, "lowest_plasma_frequency_eV": 3.68, "highest_plasma_frequency_eV": 9.02, "resistivity_times_mean_free_path_along_best_axis_1e-16_ohm_m2": 8.54, "resistivity_times_mean_free_path_along_worst_axis_1e-16_ohm_m2": 36.6}, "structure": {"cell": {"a": 4.069, "c": 12.462}, "sites": [["Au", "2a", 0, 0, 0], ["Sn", "2b", 0, 0, 0.5], ["Sn", "4e", 0, 0, 0.2164]], "relaxed_in": "r²SCAN", "starting_structure": "a calculated one from the Alexandria database"}, "ground_state": {"method": "r²SCAN", "program": "dft", "energy_above_hull_meV_per_atom": 83, "magnetic_order": "none"}, "notes_on_the_results": {"notes": ["The plasma frequency is 9.02 eV in the ab plane and 3.68 along c, with a root mean square of 7.67. On their own k-mesh, these sums have 0.34 states per eV and atom at the Fermi level.", "The resistivity times λ is 8.54 × 10⁻¹⁶ Ω m² in the ab plane and 36.6 along c, with a harmonic mean of 11.5."]}, "run_times": {"this_property": ["r²SCAN single point with band energies, 3 runs (4 atoms, 400 k-points): from 11 s (bands at 187 k-points) to 24 s (bands at 320 k-points) on 4 vCPUs (Intel Xeon), summing to 47 s.", "BoltzTraP2, band interpolation and Boltzmann transport, 2 runs (4 atoms, 5 bands): 11 s (87 irreducible k-points) and 12 s (187 irreducible k-points) on 4 vCPUs (AMD EPYC).", "Together these used 4.7 vCPU-minutes."]}}